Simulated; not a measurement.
{"formula": "La4FeSi", "space_group": "P-1", "property": "orbital make-up of the electronic states", "method": {"name": "r²SCAN, with Löwdin's projections of the states", "program": "our DFT code", "known_error": "In our tests on 61 crystals, our DFT code and VASP agreed within 0.05 eV on a centre and 1 point on a share nine times in ten, but another choice of orbitals often changes a share by 10 to 60% of itself, and typically moves a centre by 0.1 eV, or by 0.3 for an early metal's d and 0.7 for a metal's p."}, "notes": ["Our DFT code projects the states on free atoms' orbitals, made orthogonal by Löwdin's method, and our own script averages over energy, so counts and shares are approximate.", "A shell's centre is the mean energy of the middle 80% of its filled states, over all its element's atoms, and its marks are the means around their 10% and 90% points. Its count includes its share of the bonds, so a formally empty shell has one too.", "Energies are from the Fermi level, and states are counted down to −12 eV, or −17 for La 5d and Si 3p. A shell may have gaps between its marks, so its centre is a mean and needn't be a level. Weight in a distant band can pull a mark far out, and the centre too.", "Densities of states are of both spins, and are converged to about 5%, except beside narrow peaks and in dips. Those at the Fermi level are averaged over about 0.1 eV, so beside a steep edge they take in its tail.", "The rest of the states lies in shells that aren't named, such as most elements' outer s, or in no orbital, as between the atoms. Most metals' empty p shells aren't projected on, so their neighbours' counts and shares take in part of that weight.", "The d shell of La is wide enough to take in part of the neighbours' states, so its weight in the filled states and at the Fermi level can be too high.", "The f shell of La is empty in the free atom, so its count is mixed in from other states, and its weight in the filled states and at the Fermi level depends much on the projection.", "The remaining notes are on the crystal's structure and ground state.", "r²SCAN puts the magnetic metals Cr, Fe and Co too low in energy beside many of their compounds, so one that has been made can seem unstable, most of all where that element is among its competing phases.", "r²SCAN can give a metal moments that are too large, or that the real one lacks, and can choose the wrong order."], "values": {"filled_shells": {"La 5d": {"electrons_per_atom": 2.3, "centre_eV": -1.4, "lower_mark_eV": -3.8, "upper_mark_eV": -0.3}, "La 4f": {"electrons_per_atom": 0.1, "centre_eV": -1.07, "lower_mark_eV": -2.7, "upper_mark_eV": -0.2}, "Fe 3d": {"electrons_per_atom": 6.7, "centre_eV": -2.22, "lower_mark_eV": -3.5, "upper_mark_eV": -0.8}, "Si 3p": {"electrons_per_atom": 2.9, "centre_eV": -1.79, "lower_mark_eV": -2.6, "upper_mark_eV": -0.7}}, "states_at_the_fermi_level_per_eV_per_atom": 0.93, "mean_states_per_eV_per_atom_in_ranges_from_the_fermi_level": {"−1.5 to 0 eV": 1.07, "−0.3 to 0 eV": 0.84, "0 to 0.3 eV": 0.99, "0 to 1.5 eV": 1.3}, "shares_at_the_fermi_level_percent": {"La 5d": 67, "Fe 3d": 10, "La 4f": 7, "Si 3p": 4, "the rest": 12}, "states_at_the_fermi_level_per_eV_per_atom_of_its_element": {"La 5d": 0.93, "La 4f": 0.097, "Fe 3d": 0.57, "Si 3p": 0.25}}, "structure": {"cell": {"a": 6.405, "b": 7.912, "c": 8.268, "alpha": 113.23, "beta": 104.47, "gamma": 100.35}, "sites": [["La", "2i", 0.0509, 0.2602, 0.3529], ["La", "2i", 0.2144, 0.3217, 0.8718], ["La", "2i", 0.3492, 0.9299, 0.1057], ["La", "2i", 0.3762, 0.7069, 0.3995], ["Fe", "2i", 0.1774, 0.9942, 0.4989], ["Si", "2i", 0.4179, 0.6292, 0.7485]], "relaxed_in": "r²SCAN", "starting_structure": "a guess, made by putting other elements into a known structure and scaling its cell"}, "ground_state": {"method": "r²SCAN", "program": "our DFT code", "energy_above_hull_meV_per_atom": 104, "magnetic_order": "ferromagnetic", "kind_of_order_is_decided_in_this_method": false}, "notes_on_the_results": {"notes": ["Within 1.5 eV of the Fermi level the density of states, per eV and atom and averaged over about 0.1 eV, is highest (1.79) at the upper end of that range. Within 1.5 eV of the Fermi level it is lowest (0.79) at −0.25 eV.", "The remaining notes are on the crystal's structure and ground state.", "The crystal's relaxation began in space group C2/c with 12 atoms in the primitive cell, and didn't keep that symmetry."]}, "run_times": {"this_property": ["Our DFT code, r²SCAN single point with density of states (48 atoms, 90 k-points, 264-point k-mesh for the density of states, spin-polarised): 51 min on 32 vCPUs (AMD EPYC)."]}}